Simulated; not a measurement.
{"formula": "BiRuTe", "space_group": "P2_1/c", "property": "Seebeck coefficient against doping and temperature", "of": {"carriers": "holes"}, "method": {"name": "Boltzmann equation at a constant relaxation time, on r²SCAN's bands with spin–orbit coupling", "program": "The DFT code and BoltzTraP2 26.3.1", "known_error": "In our tests on 18 doped crystals with gaps under 1 eV in r²SCAN, it missed 76 measured coefficients by 24 μV/K in the median, and nine in ten by under 100."}, "notes": ["BoltzTraP2 interpolated the bands from 407 k-points that symmetry leaves distinct, and misses further points near the edges by about 2 meV.", "The undoped values hang on the gap, and the coefficient above all on the assumption that electrons and holes have the same relaxation time. At 300 K they hold only for a perfect crystal, since a real one's defects can outnumber so few carriers.", "Each mass is that of one parabolic band with as many holes and the same conductivity or Seebeck coefficient. Those are of the holes alone, and count the undoped crystal's own among them.", "The values without an axis are for grains of all orientations side by side. In so low a symmetry the axes are the conductivity's principal ones, which are found anew at each doping and temperature.", "While one sign of carrier conducts, the coefficient depends on how the relaxation time changes with energy, and not on its length. The second set of values has scattering in proportion to the density of states, which in doped crystals missed measurements by more, nearly always falling short, and sometimes had the wrong sign.", "Doping only moves the Fermi level in the static crystal's bands, which is crude at 10²¹ per cm³. Phonon drag and polarons are left out, and whether the crystal can be so doped or so heated isn't calculated.", "The remaining notes are on the crystal's structure and ground state.", "Without spin–orbit coupling, the gap in r²SCAN of a compound of Pb, Bi or Po can be far wider than the real one, as it is in PbTe and Bi₂Te₃."], "caution": "Some of these results are doubtful; see the notes after them.", "structure": {"cell": {"a": 6.806, "b": 6.679, "c": 6.845, "beta": 114.38}, "sites": [["Bi", "4e", 0.1407, 0.143, 0.3797], ["Ru", "4e", 0.286, 0.5067, 0.2963], ["Te", "4e", 0.349, 0.6363, 0.6758]], "relaxed_in": "r²SCAN", "starting_structure": "a calculated one, made by putting other elements into a structure from the Materials Project or the Crystallography Open Database and relaxing it with the learned potential PET-OMat"}, "values": {"net_doping_per_cm3": [1e+18, 1e+19, 1e+20, 1e+21], "seebeck_coefficient_microvolt_per_K": {"300 K": [493, 299, 138, 62], "600 K": [70, 383, 247, 111], "900 K": [-54, 31, 274, 146]}, "seebeck_coefficient_with_scattering_by_density_of_states_microvolt_per_K": {"300 K": [423, 230, 62, -6], "600 K": [26, 283, 142, 10], "900 K": [-69, -11, 167, 45]}, "seebeck_coefficient_by_axis_microvolt_per_K": {"best conducting": {"300 K": [482, 288, 122, 62], "600 K": [70, 374, 221, 126], "900 K": [-118, -36, 262, 160]}, "second": {"300 K": [496, 302, 143, 75], "600 K": [-28, 370, 252, 114], "900 K": [-62, 24, 265, 150]}, "third": {"300 K": [514, 321, 162, 49], "600 K": [220, 411, 278, 93], "900 K": [66, 142, 298, 127]}}, "conductivity_over_relaxation_time_1e18_per_ohm_m_s": {"300 K": [0.045, 0.44, 3.9, 25], "600 K": [0.14, 0.35, 3.0, 21], "900 K": [0.98, 0.97, 2.3, 16]}, "conductivity_over_relaxation_time_by_axis_1e18_per_ohm_m_s": {"best conducting": {"300 K": [0.065, 0.64, 5.3, 25], "600 K": [0.16, 0.43, 3.6, 21], "900 K": [1.2, 1.1, 2.5, 17]}, "second": {"300 K": [0.041, 0.41, 3.7, 25], "600 K": [0.16, 0.34, 2.9, 21], "900 K": [1.1, 1.1, 2.3, 16]}, "third": {"300 K": [0.028, 0.28, 2.7, 24], "600 K": [0.1, 0.27, 2.5, 20], "900 K": [0.7, 0.75, 2.1, 15]}}, "undoped_seebeck_coefficient_microvolt_per_K": {"300 K": -4, "600 K": -54, "900 K": -63}, "undoped_seebeck_coefficient_with_scattering_by_density_of_states_microvolt_per_K": {"300 K": -7, "600 K": -72, "900 K": -75}, "undoped_seebeck_coefficient_by_axis_microvolt_per_K": {"best conducting": {"300 K": -22, "600 K": -150, "900 K": -127}, "second": {"300 K": -147, "600 K": -72, "900 K": -71}, "third": {"300 K": 290, "600 K": 147, "900 K": 57}}, "undoped_conductivity_over_relaxation_time_1e18_per_ohm_m_s": {"300 K": 0.00092, "600 K": 0.14, "900 K": 0.98}, "undoped_conductivity_over_relaxation_time_by_axis_1e18_per_ohm_m_s": {"best conducting": {"300 K": 0.0012, "600 K": 0.16, "900 K": 1.2}, "second": {"300 K": 0.001, "600 K": 0.16, "900 K": 1.1}, "third": {"300 K": 0.00056, "600 K": 0.092, "900 K": 0.7}}, "undoped_carriers_of_each_sign_per_cm3": {"300 K": 1e+16, "600 K": 1.9e+18, "900 K": 1.9e+19}, "fermi_level_below_the_valence_band_top_eV": {"300 K": [-0.08, -0.02, 0.06, 0.21], "600 K": [-0.19, -0.12, 0.01, 0.18], "900 K": [-0.21, -0.19, -0.07, 0.13]}, "conductivity_mass_in_electron_masses": {"300 K": [0.63, 0.64, 0.72, 1.1], "600 K": [0.87, 0.88, 0.94, 1.4], "900 K": [1.3, 1.3, 1.3, 1.7]}, "seebeck_mass_in_electron_masses": {"300 K": [1.0, 1.0, 1.2, 2.1], "600 K": [1.4, 1.4, 1.5, 2.0], "900 K": [1.8, 1.8, 1.8, 2.0]}, "highest_power_factor_over_relaxation_time_1e10_W_per_m_K2_s": {"300 K": 9.9, "600 K": 26, "900 K": 35}, "doping_at_that_power_factor_per_cm3": {"300 K": 7e+20, "600 K": 6e+20, "900 K": 8e+20}, "seebeck_coefficient_at_that_power_factor_microvolt_per_K": {"300 K": 74, "600 K": 135, "900 K": 164}, "with_a_coefficient_of_at_least_100_microvolt_per_K": {"highest_power_factor_over_relaxation_time_1e10_W_per_m_K2_s": {"300 K": 8.9}, "doping_at_that_power_factor_per_cm3": {"300 K": 3e+20}, "seebeck_coefficient_at_that_power_factor_microvolt_per_K": {"300 K": 100}}, "gap_of_these_bands_eV": 0.41}, "ground_state": {"method": "r²SCAN", "program": "dft", "energy_above_hull_meV_per_atom": 0, "magnetic_order": "none"}, "notes_on_the_results": {"notes": ["The undoped crystal's own electrons and holes change the coefficient by 10 μV/K or more up to 10¹⁹ per cm³ at 600 K and up to 10²⁰ at 900 K, and the second set's often at heavier doping and lower temperature too. Those values, of which some even have their sign reversed, hang on the gap, and on giving electrons and holes the same relaxation time. r²SCAN usually makes a gap too narrow. HSE06 gives these bands a gap of 0.76 eV.", "The bands have a gap of 0.41 eV, against a gap of 0.44 eV without spin–orbit coupling.", "Within 0.3 eV of their top, the valence bands have maxima at a point near k = (0.55, 0, −0.25) (2 valleys), at a point near k = (0.38, 0.5, −0.57) (2 valleys, 0.10 eV lower), at a point near k = (0.38, 0.5, −0.6) (2 valleys, 0.17 eV lower) and at the zone-boundary point k = (0.5, 0, 0) (one valley, 0.25 eV lower). Here k is in the reciprocal axes of the conventional cell. Valleys with a barrier of under 15 meV between them count as one.", "The highest power factor is sought among the dopings of 10¹⁷ to 10²¹ per cm³ that give the coefficient the carriers' own sign, and leave the Fermi level within 0.5 eV of the gap. At 300 K its coefficient is under 100 μV/K in size, so the carriers' own conduction of heat would leave a poor thermoelectric."]}, "run_times": {"this_property": ["r²SCAN+SOC single point with band energies, 4 runs (12 atoms, 72 k-points): from 33 s (bands at 48 k-points) to 78 s (bands at 171 k-points) on 16 vCPUs (AMD EPYC), summing to 3.9 min.", "BoltzTraP2, band interpolation and Boltzmann transport (12 atoms, 13 bands, 407 irreducible k-points): 6 s on 4 vCPUs (Intel Xeon).", "BoltzTraP2, band interpolation and search for valleys (12 atoms, 13 bands, 407 irreducible k-points): 4 s on 4 vCPUs (Intel Xeon).", "Together these used 63 vCPU-minutes."]}}